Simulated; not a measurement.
{"formula": "SrCoWO6", "space_group": "C2", "property": "magnetic ordering temperature, exchange couplings and magnons", "method": {"name": "r²SCAN+U (U = 2.3 eV on Co and 3 eV on W) fit to collinear orders' energies, with a classical Monte Carlo", "program": "The DFT code and UppASD 6.0.2", "known_error": "On oxides and fluorides with a U it was mostly too low, and came within a quarter of the measured ordering temperature for 7 of 9 in our first test but only 1 of 11 in a second, where it gave 0.1 to 2 times the measured one, and it was far too high for a ferromagnetic iodide."}, "notes": ["The couplings are from the energies of collinear orders, with the relaxed crystal held. 16 runs were made, in cells of up to 36 atoms. The k-meshes have 18 to 36 points.", "The magnons are from linear spin-wave theory without anisotropy.", "The Curie–Weiss temperature is much rougher than an ordering temperature, and can have the wrong sign where couplings compete.", "A coupling's neighbours are the number of such pairs that an atom of its first site has, on average.", "With the same couplings, quantum spins S would have mean-field and Curie–Weiss temperatures (S + 1)/S times as large as these classical ones.", "With a U the couplings and magnons may still be too strong. Classical spins order too low, which can hide that in the temperature.", "The values leave out spin–orbit coupling.", "The remaining notes are on the crystal's structure and ground state.", "The crystal's structure is within 0.1 Å of space group P312.", "In our tests on oxides, the gap in r²SCAN with a U missed measured ones by 0.5 eV on average, and was about as often too wide as too narrow.", "r²SCAN+U can choose the wrong magnetic order, or give one to a crystal that really has none.", "With a U, an order of the d orbitals can distort a crystal far more than it really does."], "caution": "Some of these results are doubtful; see the notes after them.", "structure": {"cell": {"a": 5.07, "b": 8.701, "c": 5.371, "beta": 90.54}, "sites": [["Sr", "2a", 0, 0, 0], ["Co", "2b", 0, 0.6697, 0.5], ["W", "2b", 0, 0.3324, 0.5], ["O", "4c", 0.114, 0.5036, 0.6977], ["O", "4c", 0.1871, 0.8057, 0.6977], ["O", "4c", 0.1957, 0.1925, 0.7009]], "relaxed_in": "r²SCAN+U (U = 2.3 eV on Co and 3 eV on W)", "starting_structure": "a calculated one from the Alexandria database"}, "values": {"neel_temperature_K": 4.6, "mean_field_temperature_K": 8.5, "curie_weiss_temperature_K": 4.3, "model_keeps_the_order": true, "magnon_bandwidth_meV": 7.7, "fastest_magnon_speed_km_per_s": 1.5, "slowest_magnon_speed_km_per_s": 0.39, "mean_spins_with_what_they_induce_μB": {"Co": 1.0}, "chief_couplings": [{"pair": "Co–Co", "distance_Å": 5.04, "neighbours": 4, "spins": "opposed", "J_meV": -0.11}, {"pair": "Co–Co", "distance_Å": 5.07, "neighbours": 2, "spins": "parallel", "J_meV": 0.82}, {"pair": "Co–Co", "distance_Å": 5.37, "neighbours": 2, "spins": "opposed", "J_meV": -0.01}, {"pair": "Co–Co", "distance_Å": 7.35, "neighbours": 2, "spins": "opposed", "J_meV": -0.04}, {"pair": "Co–Co", "distance_Å": 7.38, "neighbours": 4, "spins": "parallel", "J_meV": 0.0}, {"pair": "Co–Co", "distance_Å": 8.7, "neighbours": 2, "spins": "parallel", "J_meV": -0.01}]}, "ground_state": {"method": "r²SCAN+U", "program": "dft", "energy_above_hull_meV_per_atom": 130, "magnetic_order": "antiferromagnetic"}, "notes_on_the_results": {"notes": ["They are fitted to E = −Σ J e·e over pairs of unit vectors, so a positive J favours parallel spins. There are 7 couplings, out to 8.7 Å, which take in those of longer bonds. Of the couplings, 1 is too small to tell from none, and taken as none. The fit has no separate term for one bond within that reach, at 7.42 Å, so its coupling is either missing or taken in by others. The fit misses the energies by 0.01 meV per spin, where those energies span 1.9 meV per spin.", "All of one atom's couplings add up to: Co +2.19 meV. In such a sum each counts as positive where it favours this order. In the model, parallel spins lie 0.54 meV per spin above this order, with the structure held.", "In the model this order is stable against every small turn, so no spiral, canting or other order lies lower.", "In one direction its order has next to no stiffness, since its layers or chains are hardly coupled or since couplings cancel, and a lone layer or chain of such spins never quite orders. So the Monte Carlo's figure is only an estimate: the temperature at which the order spreads across the finite sample that was simulated, or across one of its layers. Whether and where the real crystal orders would depend on its anisotropy and on quantum fluctuations, which are left out.", "The remaining notes are on the crystal's structure and ground state.", "The crystal's relaxation began in space group P312 with 9 atoms in the primitive cell, and didn't keep that symmetry."]}, "run_times": {"this_property": ["r²SCAN+U single point, 2 runs (18 atoms, 36 k-points, spin-polarised): 31 to 34 s each on 4 vCPUs (AMD EPYC).", "r²SCAN+U single point, 14 runs (36 atoms, spin-polarised): from 20 s (18 k-points) to 40 s (3×3×3 k-mesh) on 16 vCPUs (AMD EPYC), summing to 6.8 min.", "UppASD, classical Heisenberg Monte Carlo temperature scan with the model's ground state and spin waves (2 spins and 16 couplings per cell, supercells of some thousands of spins): 18 s on 16 vCPUs (Intel Xeon).", "Together these used 2.0 vCPU-hours."]}}